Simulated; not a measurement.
{"material": "amorphous SiO₂/largely crystalline HfO₂ with an oxide layer of Pm", "family": "dipole layers between amorphous silica and largely crystalline hafnia", "design": {"dopant": "Pm", "codopant": null, "share": 50}, "added_cations_1e14_per_cm2": {"Pm": 7.26}, "method": "Learned potentials made this structure. NEP89 quenched the two films, and PET-MAD relaxed them, and then, with every mass set to 25 u, melted the middle of the stack at 5000 K, held it at 3200 K for 4.5 ps, cooled it to 1400 K in 9 ps and then to 100 K, and relaxed it. r²SCAN in our DFT code at 500 eV (PAW, Γ point, dipole correction) then relaxed it for up to 12 steps, towards 0.12 eV/Å. Atoms tagged 0 stayed where the potentials put them, and those tagged 2 moved as one body. The undoped stacks' and crystalline oxides' values were calculated beforehand in our DFT code, with the same PAW files. A threshold shift is the vacuum step of a blank, which is the same stack with a layer of HfO₂, less this stack's. The learned potential is poor for open 4f shells, so it melted La in place of Pm, and only the DFT relaxation tells the two apart. There Pm is trivalent, with its 4f electrons held in the core, so their levels are left out of the gap.", "check_against_measurements": "This method missed its check: for six elements, differences between mean shifts were 0.32 V off, where 0.25 was allowed and predicting no change gives 0.44. That supports a large change's direction, and not its size. The other quantities are unchecked. No measured shift was compared for Pm.", "limits": "There is no silicon channel, gate metal or fixed charge, and the layer was put at the interface by hand. The potentials have no explicit long-range electrostatics. PET-MAD's energies favour large dipoles more than r²SCAN's do, so it probably exaggerates differences between layers. The slab's free faces can set its gap. The melt's height is fixed by an assumed volume for each oxide, which the added thickness mostly repeats.", "note": "This is one small glass. Its step scatters from glass to glass by 0.6 to 1.2 V, depending on the layer, so only the mean of many is a prediction. A state's shares are as our DFT code divides it among the atoms, and another division would give other shares.", "caution": "Some of these results are doubtful; see the notes after them.", "zero_of_the_shifts": "The blank only adds HfO₂ to HfO₂, which should shift nothing, yet its vacuum step lies 0.26 ± 0.05 V from that of the stack with no layer, for an unknown cause. So the zero of these shifts is unsure by about that much, and those from the blank were mostly more negative than the measured ones.", "threshold_shift_of_all_cells_V": {"mean": -0.532, "standard_error": 0.08, "cells": 127, "mean_from_the_stack_with_no_layer": -0.267}, "r2SCAN": {"vacuum_step_hafnia_less_silica_eV": -0.455, "slab_gap_eV": 3.118, "highest_filled_state_shares": {"O": 0.95, "Si": 0.0, "Hf": 0.04, "Pm": 0.0}, "lowest_empty_state_shares": {"O": 0.46, "Si": 0.53, "Hf": 0.0, "Pm": 0.01}, "threshold_shift_V": -1.469, "largest_force_left_eV_per_angstrom": 0.118, "dopants": {"Pm": {"effective_coordination_number": 5.76, "oxygen_bond_angstrom": 2.386, "share_of_its_oxygens_on_Si": 0.55, "share_of_its_oxygens_on_Hf": 0.48}}, "Si_O_Si_bridges": 40, "oxygens_on_one_Si": 15, "O_O_bonds": 0}, "structure_from_the_learned_potentials": {"cell_angstrom": [10.5, 10.5, 29.0], "elements": "O O O O O Si O Si O O O O Si O Si O Si O Si O O O O Si O Si Si Si O Si O O O Si O Si Si O Si Si O O Si O O Si O Si O O O O O O O Si Si O O O O Si O O O O O O Si O O Si O O O O Hf O Hf Hf Hf Hf O O O O O O O Hf O O O O O O Hf O Hf Hf O O O O O O Hf O O O O Hf O Hf O O O Hf O Hf O O O O Hf O O O O O Hf Hf Hf O O Hf Hf O O Hf O Hf Hf Hf O Pm Pm O Pm O O O O Pm Pm O Pm O O Pm O O Pm O", "tags": "11101000101010011001111111101001000111111101001000110011101000000100001011211122222121222121112122121111212211212121222222112212221211111211211211111111111111111111", "positions_angstrom": [[4.072, 1.93, 10.044], [2.556, 7.492, 9.542], [6.685, 5.825, 12.332], [7.817, 4.798, 7.866], [2.02, 0.107, 14.599], [1.522, 1.25, 6.116], [5.402, 3.393, 7.609], [4.64, 0.647, 6.247], [8.003, 8.235, 13.531], [2.52, 8.545, 5.296], [3.743, 4.976, 9.593], [1.077, 5.396, 6.596], [4.346, 0.531, 9.296], [9.558, 6.74, 7.828], [8.636, 4.002, 6.71], [9.254, 1.012, 8.706], [4.365, 5.797, 17.33], [3.071, 0.876, 6.002], [10.462, 2.067, 8.469], [1.98, 7.294, 14.349], [0.913, 1.123, 12.319], [8.651, 5.841, 10.308], [3.541, 0.955, 12.478], [1.661, 7.531, 12.785], [10.229, 3.609, 12.248], [2.165, 0.199, 12.985], [6.848, 9.575, 10.288], [1.106, 8.886, 6.013], [7.796, 9.363, 8.973], [4.436, 5.568, 5.614], [0.708, 10.421, 5.553], [0.452, 2.552, 9.926], [4.964, 9.688, 5.613], [10.241, 6.297, 6.408], [1.336, 2.779, 5.51], [6.672, 8.214, 14.448], [3.363, 6.393, 10.424], [7.876, 0.194, 10.97], [3.74, 2.391, 11.599], [8.998, 10.284, 9.687], [2.507, 6.414, 11.839], [0.073, 7.379, 12.521], [2.011, 4.146, 6.142], [10.167, 9.609, 10.474], [1.316, 8.785, 7.64], [4.153, 4.334, 8.094], [2.325, 3.168, 11.632], [5.995, 3.208, 6.085], [0.04, 7.7, 5.63], [4.352, 5.691, 7.235], [5.436, 7.782, 13.362], [6.937, 8.24, 11.146], [7.597, 3.036, 5.979], [9.241, 5.176, 5.741], [2.964, 10.184, 9.253], [0.779, 2.649, 11.557], [5.984, 7.19, 11.908], [9.753, 3.099, 7.451], [4.794, 6.99, 10.848], [5.626, 4.54, 5.22], [3.855, 8.33, 7.534], [4.02, 8.399, 5.905], [4.667, 7.1, 5.169], [5.421, 1.825, 5.481], [1.115, 1.322, 7.661], [5.368, 10.136, 10.18], [2.792, 3.655, 7.496], [5.012, 0.698, 7.831], [2.661, 8.774, 8.557], [3.067, 4.83, 5.1], [4.946, 3.174, 12.264], [8.626, 5.834, 8.796], [9.198, 1.507, 16.822], [5.517, 0.216, 20.261], [2.297, 1.84, 23.898], [5.657, 4.917, 16.839], [3.932, 1.11, 19.331], [4.307, 3.232, 15.035], [7.547, 8.238, 23.471], [2.295, 5.652, 22.376], [0.546, 8.239, 23.474], [0.547, 2.987, 23.473], [7.547, 6.765, 22.083], [8.902, 9.0, 16.173], [0.546, 9.489, 21.889], [9.28, 0.177, 20.266], [0.547, 1.516, 22.084], [5.798, 7.093, 23.897], [0.547, 4.239, 21.891], [7.768, 4.648, 19.606], [9.294, 9.532, 23.845], [3.483, 1.506, 17.345], [7.587, 10.468, 18.282], [2.355, 0.19, 20.28], [9.296, 1.84, 23.897], [7.581, 3.167, 18.255], [4.047, 8.238, 23.475], [7.546, 1.515, 22.083], [7.799, 0.122, 16.105], [5.796, 5.651, 22.375], [0.397, 1.675, 18.849], [2.102, 5.393, 20.261], [6.91, 6.99, 15.496], [8.254, 0.734, 14.227], [2.296, 7.091, 23.9], [9.2, 3.13, 20.143], [5.795, 0.402, 22.373], [9.296, 7.091, 23.899], [5.868, 5.16, 20.249], [3.966, 9.57, 18.327], [4.044, 4.237, 21.892], [0.454, 6.594, 19.246], [7.546, 9.488, 21.888], [4.225, 8.439, 19.848], [4.044, 9.488, 21.89], [6.152, 8.059, 19.808], [2.294, 9.533, 23.848], [2.296, 0.402, 22.374], [0.547, 6.766, 22.084], [9.296, 0.403, 22.372], [5.796, 1.842, 23.898], [5.796, 4.283, 23.85], [6.396, 1.768, 16.14], [0.391, 7.047, 17.246], [7.546, 2.987, 23.474], [4.046, 1.515, 22.085], [1.843, 8.074, 19.643], [4.046, 6.764, 22.087], [7.544, 4.238, 21.89], [2.293, 4.282, 23.85], [8.811, 1.629, 18.828], [9.297, 5.652, 22.375], [0.693, 9.797, 19.521], [9.529, 5.808, 15.165], [0.34, 3.432, 15.632], [7.756, 9.174, 19.795], [4.912, 2.884, 16.895], [9.296, 4.281, 23.847], [0.535, 4.656, 18.344], [0.748, 3.472, 19.903], [5.797, 9.533, 23.847], [3.957, 4.433, 19.768], [8.839, 7.063, 16.516], [4.046, 2.987, 23.475], [9.568, 8.281, 19.368], [2.7, 8.839, 16.32], [8.472, 3.722, 16.095], [8.232, 5.78, 17.91], [9.022, 5.561, 12.74], [9.397, 5.723, 20.304], [3.364, 4.497, 17.648], [2.668, 2.795, 19.936], [3.771, 6.654, 16.117], [9.536, 9.676, 12.765], [1.377, 5.357, 15.953], [7.163, 3.827, 14.213], [1.159, 1.554, 16.501], [6.195, 9.597, 15.15], [1.995, 9.157, 12.429], [5.291, 5.167, 14.239], [1.11, 9.876, 17.572], [5.018, 2.842, 19.024], [6.109, 1.75, 13.776], [4.209, 6.575, 18.753]]}, "structure_after_r2SCAN": {"cell_angstrom": [10.5, 10.5, 29.0], "elements": "O O O O O Si O Si O O O O Si O Si O Si O Si O O O O Si O Si Si Si O Si O O O Si O Si Si O Si Si O O Si O O Si O Si O O O O O O O Si Si O O O O Si O O O O O O Si O O Si O O O O Hf O Hf Hf Hf Hf O O O O O O O Hf O O O O O O Hf O Hf Hf O O O O O O Hf O O O O Hf O Hf O O O Hf O Hf O O O O Hf O O O O O Hf Hf Hf O O Hf Hf O O Hf O Hf Hf Hf O Pm Pm O Pm O O O O Pm Pm O Pm O O Pm O O Pm O", "tags": "11101000101010011001111111101001000111111101001000110011101000000100001011211122222121222121112122121111212211212121222222112212221211111211211211111111111111111111", "positions_angstrom": [[4.201, 1.849, 10.015], [2.566, 7.454, 9.498], [6.822, 5.498, 11.932], [7.817, 4.798, 7.866], [2.371, -0.266, 14.45], [1.522, 1.25, 6.116], [5.402, 3.393, 7.609], [4.64, 0.647, 6.247], [8.159, 7.964, 12.818], [2.52, 8.545, 5.296], [3.733, 4.884, 9.571], [1.077, 5.396, 6.596], [4.41, 0.44, 9.296], [9.558, 6.74, 7.828], [8.636, 4.002, 6.71], [9.204, 1.073, 8.71], [4.816, 5.363, 16.9], [3.071, 0.876, 6.002], [10.462, 2.067, 8.469], [2.184, 7.008, 14.181], [1.083, 0.883, 12.232], [8.972, 5.626, 10.251], [3.711, 0.717, 12.33], [1.751, 7.292, 12.667], [10.369, 3.396, 12.274], [2.355, -0.052, 12.846], [6.91, 9.316, 10.016], [1.106, 8.886, 6.013], [7.834, 9.347, 8.664], [4.436, 5.568, 5.614], [0.708, 10.421, 5.553], [0.55, 2.45, 9.927], [4.964, 9.688, 5.613], [10.241, 6.297, 6.408], [1.336, 2.779, 5.51], [7.091, 7.832, 14.005], [3.353, 6.308, 10.336], [7.944, -0.162, 10.834], [3.907, 2.221, 11.592], [9.025, 10.187, 9.476], [2.493, 6.175, 11.7], [0.171, 7.156, 12.445], [2.011, 4.146, 6.142], [10.274, 9.492, 10.108], [1.316, 8.785, 7.64], [4.153, 4.334, 8.094], [2.478, 2.979, 11.683], [5.995, 3.208, 6.085], [0.04, 7.7, 5.63], [4.352, 5.691, 7.235], [5.709, 7.444, 13.116], [6.977, 7.81, 10.527], [7.597, 3.036, 5.979], [9.241, 5.176, 5.741], [2.988, 10.16, 9.275], [0.926, 2.465, 11.557], [6.138, 6.9, 11.602], [9.753, 3.099, 7.451], [4.773, 6.87, 10.77], [5.626, 4.54, 5.22], [3.855, 8.33, 7.534], [4.02, 8.399, 5.905], [4.667, 7.1, 5.169], [5.421, 1.825, 5.481], [1.115, 1.322, 7.661], [5.447, 9.953, 10.062], [2.792, 3.655, 7.496], [5.012, 0.698, 7.831], [2.661, 8.774, 8.557], [3.067, 4.83, 5.1], [5.175, 2.979, 12.16], [8.626, 5.834, 8.796], [9.829, 1.047, 16.313], [6.023, -0.342, 19.745], [2.793, 1.327, 23.409], [6.195, 4.599, 16.49], [4.443, 0.666, 18.863], [5.043, 2.842, 14.741], [8.043, 7.725, 22.982], [2.792, 5.138, 21.886], [1.043, 7.726, 22.984], [1.043, 2.474, 22.984], [8.043, 6.252, 21.594], [9.501, 8.534, 15.408], [1.042, 8.976, 21.4], [9.751, -0.254, 19.768], [1.044, 1.003, 21.594], [6.294, 6.58, 23.408], [1.043, 3.726, 21.401], [8.258, 4.221, 19.037], [9.791, 9.019, 23.355], [4.15, 1.155, 16.918], [8.149, 10.008, 17.729], [2.87, -0.289, 19.798], [9.792, 1.327, 23.408], [8.075, 2.754, 17.614], [4.544, 7.724, 22.985], [8.042, 1.002, 21.594], [8.381, -0.327, 15.583], [6.292, 5.138, 21.886], [0.908, 1.265, 18.423], [2.574, 4.917, 19.778], [7.56, 6.492, 14.836], [8.698, 0.403, 13.726], [2.792, 6.578, 23.41], [9.658, 2.714, 19.559], [6.292, -0.111, 21.883], [9.793, 6.578, 23.409], [6.375, 4.728, 19.746], [4.388, 9.113, 17.806], [4.541, 3.724, 21.403], [0.932, 6.163, 18.777], [8.042, 8.975, 21.398], [4.738, 8.032, 19.336], [4.541, 8.974, 21.401], [6.664, 7.59, 19.224], [2.79, 9.02, 23.358], [2.792, -0.111, 21.884], [1.043, 6.252, 21.595], [9.793, -0.11, 21.883], [6.292, 1.329, 23.409], [6.292, 3.77, 23.36], [7.048, 1.335, 15.644], [0.993, 6.683, 16.766], [8.042, 2.474, 22.984], [4.543, 1.002, 21.595], [2.305, 7.632, 19.137], [4.542, 6.251, 21.598], [8.04, 3.725, 21.401], [2.79, 3.769, 23.361], [9.336, 1.19, 18.278], [9.793, 5.139, 21.885], [1.156, 9.36, 19.099], [10.128, 5.283, 14.785], [1.042, 2.931, 15.2], [8.218, 8.736, 19.282], [5.7, 2.484, 16.574], [9.792, 3.768, 23.357], [1.06, 4.252, 17.805], [1.233, 3.066, 19.407], [6.293, 9.02, 23.357], [4.455, 3.971, 19.306], [9.449, 6.64, 16.014], [4.543, 2.474, 22.985], [10.038, 7.825, 18.879], [2.883, 8.278, 16.02], [9.241, 3.181, 15.513], [8.814, 5.406, 17.426], [9.133, 5.337, 12.563], [9.917, 5.218, 19.816], [3.893, 4.02, 17.219], [3.153, 2.343, 19.425], [4.182, 6.112, 15.626], [9.825, 9.368, 12.362], [1.906, 4.894, 15.579], [7.751, 3.583, 13.806], [1.842, 1.163, 16.24], [6.741, 9.113, 14.898], [2.045, 8.924, 12.265], [5.816, 4.841, 13.986], [1.474, 9.519, 17.17], [5.599, 2.375, 18.7], [6.663, 1.615, 13.415], [4.623, 6.172, 18.29]]}, "notes_on_the_results": {"known_limit": "Where our DFT code holds a lanthanide's 4f shell in the core, it uses pslibrary's PAW files with an added f projector. That projector was set by agreement with VASP, so a repeat in VASP isn't wholly independent. "}, "run_times": ["melt and quench of 2 cells with the learned potential PET-MAD, 64 runs (164 atoms): 2,072 to 5,028 s each on 4 vCPUs (AMD EPYC, Intel Xeon).", "r²SCAN relaxation in our DFT code, 128 runs (164 atoms): 156 to 1,005 s each on 16 vCPUs (AMD EPYC, Intel Xeon).", "HSE06 single point in our DFT code, 4 runs (164 atoms): 430 to 716 s each on 16 vCPUs (AMD EPYC, Intel Xeon)."]}